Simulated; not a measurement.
{"defect": "a vacancy of O", "place": "4.6 Å into the amorphous Al₂O₃ from interface 2, the lower As-terminated (001) face of In₀.₅Ga₀.₅As under Al₂O₃", "stack": "Al₂O₃ on As-terminated In₀.₅Ga₀.₅As(001)", "series": ["the O vacancy in a stack of Al₂O₃ on As-terminated In₀.₅Ga₀.₅As(001), by its depth at interface 2, the lower As-terminated (001) face of In₀.₅Ga₀.₅As under Al₂O₃"], "model": "The clean cell has 247 atoms and is 11.8 × 11.7 Å in the plane. It repeats 20 Å of In₀.₅Ga₀.₅As and 12 Å of amorphous Al₂O₃, with no vacuum. The cell is a periodic stack of 20 Å of In₀.₅Ga₀.₅As(001), at its own r²SCAN lattice in the plane, and 12 Å of amorphous Al₂O₃, of about 3.2 g/cm³. The alloy is ordered, with In and Ga in alternate planes that are normal to the interface. The channel's two faces have 13 As–Al and 4 As–H bonds, and 4 As–As between their own atoms. The film has just enough oxygen to close every shell. The learned potentials NEP89 and PET-MAD melted the film and cooled it over about 110 ps, with restraints that kept the faces' chosen bonds, the layers and a small dipole, and kept it from crystallising. It was chosen from several such quenches for a clean gap and a weak field in the channel, in r²SCAN. r²SCAN made and undid 12 defects in it, to let it settle, and relaxed its atoms and its period. A real interface has many local structures, and this is only one model. Its faces' As was allowed to bond to the film's metal but not to O, which sets a large dipole. Seven As atoms there are threefold. In HSE06 the film's bands, and probably its defects' levels with them, lie 1.7 eV lower against the channel than on a cation-terminated (001) face, and the barrier for electrons is 1.1 eV in place of 2.8. Measured barriers are nearer the latter.", "method": "Plane-wave PAW DFT in our DFT code, with waves that fade out about a cutoff of 510 eV and end at 561, the one k-point (¼, ¼, ¼) and 0.01 eV of Gaussian smearing. The meta-GGA r²SCAN and the screened hybrid HSE06 each relaxed all the atoms, at a fixed lattice. The learned potential PET-MAD, which knows no charge, relaxed 50 starts near this site and proposed 12 forms. Rough neutral single points, and then the relaxed states' orbitals, suggested which charges could be stable with the Fermi level between about -1.6 and 1.7 eV on HSE06's scale below. No charge past ±4 was tried, nor past ±2 in a cell that differs from the clean one only by an O atom or an added H. r²SCAN relaxed the likeliest forms, and some that were built by rule, with the charge +2, +1 or 0. In each charge that it held, it also relaxed any new form among the lowest two that another learned potential found from those forms and 32 or more distortions. That search had two rounds, whose starts and forms are counted together, repeats included. The second had more and other distortions, and handed up to twice as many forms to r²SCAN. HSE06 relaxed the lowest of them and further starts, with the charge 0. Each charge's lowest state was then solved again, in every functional, with a free spin and a search for lower electronic states. A charge counts only if it stays at the defect. Its periodic images are removed by this study's own solution of Komsa and Pasquarello's model, with a Gaussian charge and a fitted dipole between layers of calculated permittivity, lined up at the far atoms. As a check, HSE06 relaxed each state again in a cell of twice the area, without that search. A layer's band edges are calculated apart, in the same functional on a k-mesh, and lined up by the potential at its inner atoms. They are the bulk material's, and lack a thin layer's confinement, though a monolayer's are those of the lone sheet. A crystal's have r²SCAN's shift from spin–orbit coupling, which nothing else has, and a glass's lie in the tails of its bands. No energy has vibrations or temperature.", "known_errors": "Against 10 measured levels of dangling bonds at Si and SiC under SiO₂, HSE06 was 0.58 eV off on average (28% of the gap). That failed our check, as it did no better between like cases than predicting no change. On Si its +1/0 levels were on average 0.31 eV too low (28%), and its 0/−1 levels 0.13 eV too high (12%). On SiC those of a C adatom over a second-layer C, which may not be the measured centre, were 2.01 eV too high (62%). Against 46 measured levels of main-group defects in bulk crystals, placed in the middle of such stacks' channels, HSE06 gave a value for 43, and was 0.13 eV off on average (7% of the gap). That missed our marks, but beat predicting no change between like cases. Against 24 measured levels of transition metals placed likewise, HSE06 was 0.18 eV off on average (13% of the gap). That passed our check. Against 9 measured levels in insulators, which are less surely assigned, HSE06 gave a value for 7, and was 0.54 eV off on average (8% of the insulator's calculated gap), mostly too low. That missed our marks, but beat predicting no change between like cases. Against 36 measured valence offsets at insulators, HSE06 was 0.73 eV off on average (36% of their size), mostly too low. That missed our marks, but beat predicting no change between like cases. HSE06's isotropic hyperfine couplings were a median of 22% from 9 measured ones. That missed our marks, but beat predicting no change between like cases. This stack's HSE06 barrier for holes from In₀.₅Ga₀.₅As into amorphous Al₂O₃, as a mean over its interfaces, is 1.17 eV (44%) over one laboratory's measurement. This stack's HSE06 barrier for electrons from the valence edge of In₀.₅Ga₀.₅As into amorphous Al₂O₃, as a mean over its interfaces, is 1.76 eV (52%) under the median of 2 laboratories' measurements. A 4×4 k-mesh moved r²SCAN's formation energies of seven defects by up to 0.03 eV (about 1%) in a stack on Si that is 12 Å wide, and a Si vacancy's by 0.18 eV (about 5%) in one of 11 Å. The search for forms had one round unless the method says two, and it can miss a lower one, above all in a glass. After one round, a harder search put some charge over 0.1 eV lower in r²SCAN in 18 of 70 random defects, by 0.55 eV on average (19% of those formation energies) and up to 1.3. After two, a third round did so in 8 of 50 others, by 0.47 eV on average (23% of those formation energies) and up to 1.0. A state with fewer than two unpaired electrons had our DFT code's light search for lower electronic states, and its standard one lowered none of 180 such states. In 139 defects, VASP's r²SCAN levels on the same structures differed by 0.02 eV on average (0.8% of the first layer's HSE06 gap).", "notes": ["No vacancy was annealed. An ionic glass can close up around an ionised one, so charge +2 may reach lower forms, which would raise its levels. In two bulk cells of amorphous IGZO, anneals gained 0.5 to 0.9 eV, though much of that may have been the glass's own ageing.", "Other charges were tried only in r²SCAN, which gave none that HSE06 took up. This cell can't show a shallow level.", "The defect may have further levels in its own layer's wider gap, since a charge whose orbital lies in the bands of In₀.₅Ga₀.₅As can't be kept on it here."], "conventions": "Edges, levels and orbitals count from each functional's own valence edge of In₀.₅Ga₀.₅As, where that layer comes nearest to the defect. A formation energy has the Fermi level there, and exchanges atoms with O₂ molecules. Atoms keep their numbers in the clean stack. The near atoms' places count from the defect's centre, with z across the layers. Each is at its periodic image nearest that, so a bond may cross the cell's edge. An IAO charge is an atom's charge in our DFT code's intrinsic atomic orbitals.", "the_site_in_the_clean_stack_in_HSE06": {"atoms": [{"atom": "O244", "bonds_angstrom": ["Al 1.735", "Al 1.829", "Al 1.852"], "bond_angles_degrees": [113.6, 117.7, 124.9], "iao_charge": -0.89}], "distances_between_its_neighbours_angstrom": [3.0, 3.15, 3.16]}, "band_edges_eV": {"HSE06": {"In₀.₅Ga₀.₅As": {"valence": 0.0, "conduction": 0.52}, "amorphous Al₂O₃": {"valence": -3.76, "conduction": 1.68}}, "HISS": {"In₀.₅Ga₀.₅As": {"valence": 0.0, "conduction": 0.84}, "amorphous Al₂O₃": {"valence": -4.35, "conduction": 2.15}}, "TASK": {"In₀.₅Ga₀.₅As": {"valence": 0.0, "conduction": 0.83}, "amorphous Al₂O₃": {"valence": -3.48, "conduction": 2.63}}, "r²SCAN": {"In₀.₅Ga₀.₅As": {"valence": 0.0, "conduction": 0.19}, "amorphous Al₂O₃": {"valence": -3.13, "conduction": 1.25}}, "G₀W₀ from HSE06, in the bulk crystal, on HSE06's scale, with no like correction to the defect's levels": {"known_error": "G₀W₀'s edges aren't shown to be better than the hybrids'. It has no vertex terms or vibrations, its gap of Si is 1.41 eV, or 26% over the 1.12 measured at room temperature, and a start from r²SCAN made seven crystals' gaps 6 to 15% narrower.", "In₀.₅Ga₀.₅As": {"valence": -0.53, "conduction": 0.14}}}, "lowest held charges as the Fermi level rises through the gap of In₀.₅Ga₀.₅As": {"HSE06": ["0"], "HISS": ["0"], "TASK": ["0"], "r²SCAN": ["0"]}, "charge_states": [{"charge": "0", "formation_energy_eV": {"HSE06": 6.31, "HISS": 6.83, "r²SCAN": 6.6}, "in_HSE06": {"net_spin_moment_mu_B": 0, "atoms": [{"atom": "Al196", "bonds_angstrom": {"O110": 1.766, "O174": 1.809, "O207": 1.878, "Al124": 2.827}, "bond_angles_degrees": [85.0, 94.4, 98.5, 110.1, 116.4, 142.7], "iao_charge": 0.92, "iao_charge_in_the_clean_stack": 1.38}, {"atom": "Al165", "bonds_angstrom": {"O181": 1.792, "O239": 1.83, "O134": 1.839, "O208": 1.88}, "bond_angles_degrees": [81.1, 82.2, 89.5, 99.2, 113.5, 171.0], "iao_charge": 1.09, "iao_charge_in_the_clean_stack": 1.31}, {"atom": "Al124", "bonds_angstrom": {"O224": 1.834, "O131": 1.835, "O136": 1.858, "O159": 1.938, "Al196": 2.827}, "iao_charge": 1.14, "iao_charge_in_the_clean_stack": 1.32}], "distances_across_the_defect_angstrom": {"Al196–Al124": 2.83, "Al196–Al165": 2.94, "Al165–Al124": 3.14}, "largest_move_of_a_host_atom_angstrom": {"within 5 Å": 0.2, "beyond": 0.04}, "included_correction_for_periodic_images_eV": 0.0, "near_atoms_angstrom": {"Al196": [-1.3, 0.67, -0.47], "Al165": [1.63, 0.71, -0.27], "Al124": [-0.26, -1.15, 1.42], "O224": [0.78, -2.2, 0.34], "O181": [1.08, 2.29, 0.36], "O159": [-0.87, 0.41, 2.4], "O134": [2.37, -0.76, -1.09], "O174": [-1.76, -0.02, -2.08], "Al150": [1.2, -2.17, -1.41], "O110": [-1.35, 2.38, -0.9], "O136": [-2.08, -1.5, 1.4], "O207": [-2.85, 1.05, 0.53], "O208": [3.04, 0.37, 0.94], "O239": [2.18, 1.53, -1.81], "O228": [0.57, -1.35, -2.93], "Al182": [-2.59, 0.11, 2.03], "Al194": [0.18, 3.4, -0.73], "O131": [0.43, -2.27, 2.7]}}, "change of HSE06's formation energy in a cell of twice the area, eV": 0.0}], "to_add_to_HSE06's_formation_energies_eV": {"with O from amorphous Al₂O₃ that is in equilibrium with the element Al": -5.0}, "charges_tried_and_not_held": {"r²SCAN": {"+2": "the charge or a change of bonds went elsewhere in the stack", "+1": "the charge or a change of bonds went elsewhere in the stack"}}, "agreement_of_the_functionals": {"formation_energies_of_one_sign": "1 of 1"}, "run_times": ["r²SCAN relaxation in our DFT code, 8 runs (246 to 247 atoms): 162 to 2,008 s each on 16 vCPUs (AMD EPYC, AMD EPYC 9755, Intel Xeon).", "search of the defect's forms with the learned potential PET-MAD, 2 runs (246 atoms): 408 to 511 s each on 16 vCPUs (AMD EPYC).", "r²SCAN single point with a search for lower states in our DFT code, 2 runs (246 to 247 atoms): 108 to 769 s each on 32 vCPUs (AMD EPYC, Intel Xeon).", "r²SCAN rough single points on the proposed forms in our DFT code, 2 runs (246 atoms): 101 to 198 s each on 16 vCPUs (AMD EPYC, Intel Xeon).", "relaxations with a learned potential, and not DFT, 2 runs (246 atoms): 8 to 9 s each on one shared H100.", "HSE06 relaxation in our DFT code, 2 runs (246 to 247 atoms): 280 to 583 s each on 32 vCPUs (AMD EPYC, AMD EPYC 9755).", "HSE06 single point with a search for lower states in our DFT code (247 atoms): 54 s on one H200.", "HSE06 single point with a search for lower states in our DFT code (246 atoms): 52 s on one H100.", "HISS single point with a search for lower states in our DFT code (246 atoms): 87 s on one H100.", "HISS single point with a search for lower states in our DFT code (247 atoms): 81 s on one H200.", "TASK single point with a search for lower states in our DFT code (246 atoms): 25 s on one H100.", "TASK single point with a search for lower states in our DFT code (247 atoms): 102 s on 32 vCPUs (AMD EPYC).", "HSE06 relaxation in our DFT code (494 atoms): 60 s on one H200.", "HSE06 relaxation in our DFT code (493 atoms): 60 s on one H100."]}